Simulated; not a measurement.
{"formula": "ScReGe2", "space_group": "Pbam", "property": "orbital make-up of the electronic states", "method": {"name": "r²SCAN, with Löwdin's projections of the states", "program": "our DFT code", "known_error": "In our tests on 61 crystals, our DFT code and VASP agreed within 0.05 eV on a centre and 1 point on a share nine times in ten, but another choice of orbitals often changes a share by 10 to 60% of itself, and typically moves a centre by 0.1 eV, or by 0.3 for an early metal's d and 0.7 for a metal's p."}, "notes": ["Our DFT code projects the states on free atoms' orbitals, made orthogonal by Löwdin's method, and our own script averages over energy, so counts and shares are approximate.", "A shell's centre is the mean energy of the middle 80% of its filled states, over all its element's atoms, and its marks are the means around their 10% and 90% points. Its count includes its share of the bonds, so a formally empty shell has one too.", "Energies are from the Fermi level, and states are counted down to −12 eV, or −17 for Sc 3d, Ge 4s and Ge 4p. A shell may have gaps between its marks, so its centre is a mean and needn't be a level. Weight in a distant band can pull a mark far out, and the centre too.", "Densities of states are of both spins, and are converged to about 5%, except beside narrow peaks and in dips. Those at the Fermi level are averaged over about 0.1 eV, so beside a steep edge they take in its tail.", "The rest of the states lies in shells that aren't named, such as most elements' outer s, or in no orbital, as between the atoms. Most metals' empty p shells aren't projected on, so their neighbours' counts and shares take in part of that weight.", "The d shell of Sc is wide enough to take in part of the neighbours' states, so its weight in the filled states and at the Fermi level can be too high.", "These states are calculated without spin–orbit coupling, which would split Re 5d."], "structure": {"cell": {"a": 9.418, "b": 10.165, "c": 8.32}, "sites": [["Sc", "4g", 0.1654, 0.1777, 0], ["Sc", "8i", 0.1707, 0.4519, 0.2441], ["Re", "4e", 0, 0, 0.2434], ["Re", "8i", 0.0779, 0.7485, 0.2497], ["Ge", "4g", 0.0415, 0.6179, 0], ["Ge", "4g", 0.1412, 0.9014, 0], ["Ge", "4h", 0.0343, 0.6197, 0.5], ["Ge", "4h", 0.1343, 0.9129, 0.5], ["Ge", "8i", 0.1739, 0.1805, 0.3472]], "relaxed_in": "r²SCAN", "starting_structure": "a calculated one from the Materials Project"}, "values": {"filled_shells": {"Sc 3d": {"electrons_per_atom": 1.9, "centre_eV": -2.45, "lower_mark_eV": -7.1, "upper_mark_eV": -0.6}, "Re 5d": {"electrons_per_atom": 6.2, "centre_eV": -2.99, "lower_mark_eV": -6.1, "upper_mark_eV": -0.9}, "Ge 4s": {"electrons_per_atom": 1.4, "centre_eV": -9.31, "lower_mark_eV": -11.7, "upper_mark_eV": -4.7}, "Ge 4p": {"electrons_per_atom": 2.9, "centre_eV": -3.79, "lower_mark_eV": -7.7, "upper_mark_eV": -1.4}}, "states_at_the_fermi_level_per_eV_per_atom": 0.28, "mean_states_per_eV_per_atom_in_ranges_from_the_fermi_level": {"−1.5 to 0 eV": 0.45, "−0.3 to 0 eV": 0.29, "0 to 0.3 eV": 0.39, "0 to 1.5 eV": 0.55}, "shares_at_the_fermi_level_percent": {"Re 5d": 46, "Sc 3d": 27, "Ge 4p": 19, "Ge 4s": 2, "the rest": 5}, "states_at_the_fermi_level_per_eV_per_atom_of_its_element": {"Sc 3d": 0.31, "Re 5d": 0.52, "Ge 4s": 0.014, "Ge 4p": 0.1}}, "ground_state": {"method": "r²SCAN", "program": "our DFT code", "energy_above_hull_meV_per_atom": 0, "magnetic_order": "none"}, "notes_on_the_results": {"notes": ["Within 1.5 eV of the Fermi level the density of states, per eV and atom and averaged over about 0.1 eV, is highest (0.77) at +1.45 eV. Within 1.5 eV of the Fermi level it is lowest (0.27) at −0.05 eV."]}, "run_times": {"this_property": ["Our DFT code, r²SCAN single point with density of states (48 atoms, 80 k-points, 392-point k-mesh for the density of states): 13 min on 16 vCPUs (Intel Xeon)."]}}